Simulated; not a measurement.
{"material": "amorphous Ti₀.₈B₀.₂O₁.₆₃N₀.₁₈ on monolayer WS₂", "family": "amorphous insulators on monolayer channels", "design": {"channel": "WS2", "host": "Ti", "guest": "B", "share": 0.2, "nitrogen": 0.1}, "what": "one periodic stack of amorphous Ti₀.₈B₀.₂O₁.₆₃N₀.₁₈ and monolayer WS₂, with two interfaces", "formula": "Ti36W12B9H8N9O76S24", "method": "A stack is periodic, with one perfect trigonal prismatic sheet of 12 formula units between the two faces of a film of the insulator. The film was melted and quenched alone by the learned potential PET-MAD, with every mass set to 25 u, and four hydrogens on each face, which extra anions balance (two H₂O in an oxide). Restraints kept it within 21 Å, the anions apart, and each hydrogen on an anion near its face. That potential, with D3's dispersion, laid the sheet on the film and set the stack's height. Then r²SCAN+rVV10 relaxed its atoms for up to about eight steps at Γ, and r²SCAN at one other k-point lined up the sheet and the film's middle by the potentials at their atoms. The insulator's edges are medians over 6 cells of the glass alone, which PET-MAD quenched and r²SCAN relaxed. They are from PBE0 with 1/ε∞ of exact exchange, in one snapshot of PET-MAD's zero-point and 300 K vibrations. The sheet is cut from the 2H crystal, as r²SCAN+rVV10 relaxes that. Its edges are the free sheet's in HSE06, each moved as spin–orbit coupling moves r²SCAN's. The code is our DFT code, but for the crystal, the spin–orbit shifts and the glass's ε∞, which are VASP's.", "check_against_measurements": {"summary": "This method failed its check, against 20 barriers for holes by photoemission on MoS₂ and WS₂ of one or more layers. A change of insulator was 1.31 eV off (root mean square), where 0.5 was allowed and predicting no change gives 1.28. The values were 1.0 eV off, and the worst, one each of TiO₂ and ZnO, 2.5 eV. Three changes of channel on silica were 0.95 eV off, against 0.57. Six conduction edges by internal photoemission were from 0.4 eV too low to 1.4 eV too high. These figures are from before hydrogen was tethered to the anions in the melt. The channel's gap, which the barrier for electrons subtracts, is unchecked, as are the density, the permittivity and the bonds.", "properties": {}}, "caveats": ["The barriers rest on the dipoles of the film's faces, which the potential and the assumed amount of hydrogen set, and the standard errors leave that out. The potential feels no long-range field, and nothing keeps a film unpolarised. So a stack's barriers are for the film's middle, between faces whose own can differ by 2 eV. An insulator that is grown on a sheet may meet it quite differently, and its screening of the sheet's gap isn't included.", "A stack has a gap if r²SCAN gives it over 0.3 eV at its one k-point. The others are averaged in, and the mean is unsound if they are the majority.", "By our own rule, a cell is partly crystallised if its cations' strongest Bragg peak is over half a perfect crystal's. Glassy ones have 0.15 to 0.4 of it, and some lie between.", "The hybrid's gaps of these glasses can miss those of real films by about 2 eV either way. Silica's is 9.9 eV against a measured 8.9 (Afanas'ev and Stesmans, 2000).", "The quick quench leaves defects in some films, such as molecules of water, or silicon with under four anions."], "this_stack": {"electron_barrier_ev": 0.113, "hole_barrier_ev": 2.021, "r2scan_gap_at_one_k_point_ev": 1.677}, "mean_of_all_stacks": {"electron_barrier_ev": 0.033, "hole_barrier_ev": 2.101, "percent_with_a_gap": 100.0}, "partly_crystallised": false, "strongest_bragg_peak_of_the_cations": 0.186, "closest_pair_across_without_hydrogen": {"atoms": "S–O", "angstrom": 3.11}, "hydrogens_on_no_anion": 0, "oxygens_with_two_or_more_hydrogens": 1, "quench_ps": 14.7, "structure_from_learned_potential": {"lattice_angstrom": [[10.97, 0.0, 0.0], [-5.485, 9.5, 0.0], [0.0, 0.0, 25.706]], "sites_fractional": [["W", 0.1631, 0.6676, 0.0517], ["S", 0.8288, 0.3345, 0.991], ["S", 0.8307, 0.3346, 0.1129], ["W", 0.3295, 0.0008, 0.052], ["S", 0.996, 0.6679, 0.9913], ["S", 0.997, 0.6681, 0.1129], ["W", 0.1636, 0.1675, 0.0513], ["S", 0.8297, 0.8338, 0.9913], ["S", 0.8293, 0.8352, 0.1128], ["W", 0.3291, 0.5003, 0.0516], ["S", 0.9967, 0.1677, 0.9903], ["S", 0.9968, 0.1691, 0.1108], ["W", 0.4957, 0.8348, 0.0517], ["S", 0.1636, 0.5016, 0.9906], ["S", 0.1628, 0.5008, 0.1124], ["W", 0.4967, 0.3344, 0.0524], ["S", 0.163, 0.0001, 0.9912], ["S", 0.1633, 0.0018, 0.1129], ["W", 0.6634, 0.6678, 0.0522], ["S", 0.3309, 0.3341, 0.9909], ["S", 0.329, 0.3344, 0.1127], ["W", 0.8293, 0.001, 0.0514], ["S", 0.4973, 0.668, 0.9912], ["S", 0.4951, 0.6678, 0.1119], ["W", 0.6632, 0.1681, 0.0522], ["S", 0.3294, 0.8351, 0.9908], ["S", 0.329, 0.834, 0.1124], ["W", 0.8297, 0.5009, 0.0523], ["S", 0.4961, 0.1678, 0.9916], ["S", 0.4959, 0.1672, 0.1132], ["W", 0.9964, 0.8347, 0.0523], ["S", 0.6631, 0.5012, 0.9915], ["S", 0.6634, 0.502, 0.1132], ["W", 0.9964, 0.3352, 0.0511], ["S", 0.6626, 0.0017, 0.9911], ["S", 0.6631, 0.0009, 0.1126], ["N", 0.2873, 0.0473, 0.7429], ["O", 0.809, 0.2976, 0.7158], ["Ti", 0.2593, 0.8628, 0.7529], ["O", 0.4571, 0.7372, 0.2962], ["B", 0.3051, 0.7215, 0.398], ["N", 0.1625, 0.1437, 0.4232], ["O", 0.3711, 0.7351, 0.5231], ["N", 0.6359, 0.4664, 0.608], ["N", 0.8285, 0.9305, 0.6136], ["O", 0.4812, 0.3351, 0.3883], ["O", 0.7797, 0.1867, 0.6122], ["O", 0.3308, 0.5286, 0.557], ["O", 0.577, 0.2356, 0.535], ["Ti", 0.2905, 0.2769, 0.5445], ["Ti", 0.9092, 0.4163, 0.4642], ["Ti", 0.1696, 0.3529, 0.6932], ["O", 0.6836, 0.0433, 0.4034], ["O", 0.768, 0.0967, 0.7791], ["O", 0.0628, 0.4582, 0.5049], ["O", 0.9641, 0.271, 0.8444], ["N", 0.9337, 0.9279, 0.7031], ["O", 0.5852, 0.2265, 0.6452], ["O", 0.1717, 0.639, 0.2558], ["O", 0.1646, 0.5088, 0.67], ["O", 0.6787, 0.8134, 0.4828], ["O", 0.4611, 0.4971, 0.7754], ["O", 0.4688, 0.9827, 0.3285], ["O", 0.5258, 0.307, 0.825], ["Ti", 0.0354, 0.2152, 0.3813], ["N", 0.8833, 0.5475, 0.3541], ["B", 0.0292, 0.5706, 0.2586], ["Ti", 0.8023, 0.9648, 0.7515], ["O", 0.4465, 0.786, 0.4047], ["Ti", 0.2432, 0.5266, 0.4897], ["Ti", 0.3799, 0.3141, 0.7882], ["N", 0.9359, 0.7801, 0.6341], ["O", 0.5673, 0.9676, 0.5105], ["Ti", 0.546, 0.2697, 0.4699], ["O", 0.6838, 0.9655, 0.6892], ["Ti", 0.6805, 0.479, 0.3778], ["O", 0.247, 0.7423, 0.7002], ["O", 0.9279, 0.1247, 0.4407], ["Ti", 0.4767, 0.3465, 0.6512], ["O", 0.7153, 0.3921, 0.441], ["O", 0.0885, 0.2044, 0.56], ["O", 0.7697, 0.5975, 0.7259], ["O", 0.0204, 0.6146, 0.6615], ["Ti", 0.8621, 0.3596, 0.3355], ["Ti", 0.8837, 0.6915, 0.3033], ["Ti", 0.578, 0.6973, 0.4289], ["O", 0.9097, 0.2019, 0.3253], ["O", 0.2112, 0.3663, 0.3728], ["B", 0.6839, 0.5946, 0.5811], ["B", 0.6663, 0.3995, 0.8223], ["O", 0.059, 0.3468, 0.7571], ["Ti", 0.7975, 0.838, 0.5386], ["O", 0.6727, 0.602, 0.4214], ["O", 0.2577, 0.2932, 0.841], ["O", 0.4312, 0.3416, 0.49], ["O", 0.9577, 0.6434, 0.2499], ["O", 0.0193, 0.0553, 0.3413], ["Ti", 0.9454, 0.7168, 0.7023], ["O", 0.6353, 0.6901, 0.5837], ["Ti", 0.6372, 0.6306, 0.7548], ["B", 0.1474, 0.6208, 0.6772], ["O", 0.7069, 0.5448, 0.8243], ["O", 0.7685, 0.3656, 0.8177], ["B", 0.4315, 0.1356, 0.7298], ["Ti", 0.9549, 0.6485, 0.5888], ["O", 0.4016, 0.5445, 0.4426], ["Ti", 0.0924, 0.001, 0.7493], ["Ti", 0.0533, 0.6858, 0.3973], ["O", 0.6998, 0.802, 0.7851], ["O", 0.4754, 0.2787, 0.7227], ["O", 0.6822, 0.5887, 0.3157], ["Ti", 0.0412, 0.1095, 0.4927], ["O", 0.6674, 0.2869, 0.3372], ["O", 0.3376, 0.9304, 0.5083], ["Ti", 0.6183, 0.8053, 0.6427], ["O", 0.8717, 0.4621, 0.5686], ["O", 0.4491, 0.7509, 0.6103], ["B", 0.3895, 0.6696, 0.5675], ["Ti", 0.4805, 0.1447, 0.3596], ["O", 0.8013, 0.6552, 0.5471], ["O", 0.3333, 0.0474, 0.883], ["Ti", 0.1432, 0.0062, 0.3754], ["Ti", 0.8674, 0.2883, 0.7867], ["O", 0.9526, 0.4316, 0.2735], ["Ti", 0.6425, 0.739, 0.2889], ["O", 0.2098, 0.6382, 0.4343], ["O", 0.0302, 0.2108, 0.657], ["B", 0.428, 0.8828, 0.5138], ["O", 0.3012, 0.0906, 0.3378], ["O", 0.5137, 0.0749, 0.7269], ["Ti", 0.735, 0.0616, 0.4745], ["O", 0.9565, 0.3695, 0.4008], ["O", 0.9594, 0.6065, 0.4546], ["O", 0.4734, 0.1114, 0.4276], ["Ti", 0.3201, 0.3401, 0.4216], ["O", 0.9797, 0.0403, 0.796], ["O", 0.3716, 0.9087, 0.2306], ["Ti", 0.5882, 0.9202, 0.3544], ["Ti", 0.6972, 0.319, 0.5877], ["O", 0.3414, 0.847, 0.813], ["O", 0.1996, 0.2281, 0.7464], ["O", 0.5907, 0.6649, 0.225], ["B", 0.9033, 0.8848, 0.6487], ["O", 0.201, 0.3348, 0.4822], ["O", 0.7889, 0.2363, 0.4913], ["O", 0.0966, 0.762, 0.5489], ["O", 0.3551, 0.2359, 0.6007], ["O", 0.9731, 0.9099, 0.5046], ["O", 0.6504, 0.7826, 0.3653], ["O", 0.6953, 0.9485, 0.2908], ["O", 0.0245, 0.813, 0.3479], ["O", 0.2372, 0.7417, 0.3558], ["O", 0.595, 0.6834, 0.6914], ["O", 0.2179, 0.0986, 0.5167], ["O", 0.3505, 0.4034, 0.6694], ["O", 0.1445, 0.8767, 0.4308], ["Ti", 0.0889, 0.2393, 0.81], ["N", 0.0676, 0.813, 0.7593], ["N", 0.9787, 0.1218, 0.227], ["Ti", 0.8912, 0.0388, 0.2889], ["O", 0.8501, 0.0427, 0.5285], ["Ti", 0.9144, 0.135, 0.6007], ["O", 0.8443, 0.8367, 0.2787], ["Ti", 0.1636, 0.909, 0.5022], ["Ti", 0.6789, 0.1497, 0.684], ["Ti", 0.3289, 0.7881, 0.2852], ["H", 0.0135, 0.224, 0.2183], ["H", 0.5117, 0.643, 0.2027], ["H", 0.4543, 0.0003, 0.2325], ["H", 0.9982, 0.0723, 0.1978], ["H", 0.3361, 0.9743, 0.8626], ["H", 0.4105, 0.1342, 0.87], ["H", 0.8084, 0.6003, 0.8233], ["H", 0.4405, 0.8778, 0.8122]]}, "structure_after_r2scan": {"lattice_angstrom": [[10.97, 0.0, 0.0], [-5.485, 9.5, 0.0], [0.0, 0.0, 25.706]], "sites_fractional": [["W", 0.1401, 0.6486, 0.027], ["S", 0.8068, 0.3152, 0.966], ["S", 0.8071, 0.3153, 0.0883], ["W", 0.3064, 0.9816, 0.0273], ["S", 0.973, 0.6484, 0.966], ["S", 0.9736, 0.6485, 0.0882], ["W", 0.1403, 0.1483, 0.0275], ["S", 0.8066, 0.815, 0.9661], ["S", 0.8068, 0.8153, 0.0884], ["W", 0.3065, 0.4818, 0.0274], ["S", 0.9738, 0.1483, 0.9663], ["S", 0.9732, 0.1486, 0.0882], ["W", 0.4733, 0.8154, 0.0272], ["S", 0.1403, 0.4818, 0.966], ["S", 0.1397, 0.482, 0.0882], ["W", 0.4735, 0.3156, 0.0277], ["S", 0.1398, 0.9818, 0.9662], ["S", 0.1398, 0.9814, 0.0885], ["W", 0.6402, 0.6486, 0.0274], ["S", 0.3072, 0.3152, 0.9668], ["S", 0.3066, 0.3154, 0.0887], ["W", 0.8066, 0.9817, 0.0272], ["S", 0.4733, 0.6483, 0.9663], ["S", 0.4733, 0.6489, 0.0883], ["W", 0.6405, 0.1487, 0.0273], ["S", 0.3069, 0.8156, 0.966], ["S", 0.3064, 0.8149, 0.0883], ["W", 0.8066, 0.4817, 0.0273], ["S", 0.4735, 0.1491, 0.9666], ["S", 0.4735, 0.1482, 0.0884], ["W", 0.9732, 0.8151, 0.0273], ["S", 0.6396, 0.4817, 0.9665], ["S", 0.6406, 0.4824, 0.0886], ["W", 0.9735, 0.3153, 0.027], ["S", 0.6401, 0.982, 0.9661], ["S", 0.6401, 0.9819, 0.0883], ["N", 0.2831, 0.0107, 0.7337], ["O", 0.8423, 0.3287, 0.7227], ["Ti", 0.2302, 0.8335, 0.7611], ["O", 0.4577, 0.7444, 0.3066], ["B", 0.3068, 0.7226, 0.4076], ["N", 0.1674, 0.1485, 0.4307], ["O", 0.3785, 0.7386, 0.5326], ["N", 0.6544, 0.479, 0.6143], ["N", 0.8467, 0.9279, 0.6179], ["O", 0.4786, 0.343, 0.3876], ["O", 0.8023, 0.2033, 0.6214], ["O", 0.3361, 0.5335, 0.5674], ["O", 0.5771, 0.2239, 0.5528], ["Ti", 0.3092, 0.2741, 0.5506], ["Ti", 0.9106, 0.4333, 0.4797], ["Ti", 0.1869, 0.3506, 0.7009], ["O", 0.6906, 0.0428, 0.4112], ["O", 0.7844, 0.1186, 0.7762], ["O", 0.0674, 0.449, 0.5119], ["O", 0.9791, 0.2744, 0.8488], ["N", 0.9444, 0.9413, 0.7079], ["O", 0.6167, 0.2544, 0.6591], ["O", 0.1763, 0.6603, 0.2629], ["O", 0.1652, 0.494, 0.6703], ["O", 0.6894, 0.8305, 0.4863], ["O", 0.4878, 0.4971, 0.7794], ["O", 0.4679, 0.9883, 0.3378], ["O", 0.5645, 0.3368, 0.8341], ["Ti", 0.0429, 0.2195, 0.3891], ["N", 0.8804, 0.5592, 0.362], ["B", 0.0346, 0.5811, 0.2681], ["Ti", 0.8179, 0.975, 0.7553], ["O", 0.4494, 0.7896, 0.413], ["Ti", 0.2526, 0.5293, 0.4993], ["Ti", 0.4047, 0.3144, 0.7989], ["N", 0.9487, 0.7727, 0.6457], ["O", 0.5709, 0.972, 0.5183], ["Ti", 0.573, 0.2633, 0.4834], ["O", 0.7042, 0.9753, 0.6923], ["Ti", 0.6788, 0.4852, 0.3839], ["O", 0.1548, 0.6824, 0.7129], ["O", 0.9412, 0.1525, 0.4512], ["Ti", 0.4973, 0.3546, 0.6606], ["O", 0.7152, 0.408, 0.4495], ["O", 0.0975, 0.2039, 0.5693], ["O", 0.7781, 0.5859, 0.7298], ["O", 0.9857, 0.5596, 0.6529], ["Ti", 0.8698, 0.3687, 0.3468], ["Ti", 0.8827, 0.6976, 0.3096], ["Ti", 0.5806, 0.7057, 0.4355], ["O", 0.9111, 0.2076, 0.3354], ["O", 0.2147, 0.3758, 0.3846], ["B", 0.6909, 0.6034, 0.5864], ["B", 0.704, 0.4301, 0.83], ["O", 0.0876, 0.3618, 0.7635], ["Ti", 0.8057, 0.8494, 0.543], ["O", 0.6736, 0.6098, 0.427], ["O", 0.2788, 0.3178, 0.8464], ["O", 0.446, 0.3298, 0.496], ["O", 0.9519, 0.6418, 0.2575], ["O", 0.025, 0.0653, 0.3466], ["Ti", 0.9588, 0.6871, 0.7079], ["O", 0.6378, 0.6953, 0.587], ["Ti", 0.6601, 0.6375, 0.7611], ["B", 0.1051, 0.5716, 0.6775], ["O", 0.7407, 0.5749, 0.8308], ["O", 0.8074, 0.3976, 0.8251], ["B", 0.4302, 0.1178, 0.7326], ["Ti", 0.9503, 0.6452, 0.5904], ["O", 0.409, 0.5472, 0.4532], ["Ti", 0.0984, 0.0011, 0.7523], ["Ti", 0.0528, 0.6877, 0.4026], ["O", 0.715, 0.8114, 0.7891], ["O", 0.465, 0.2597, 0.7321], ["O", 0.6807, 0.5969, 0.3209], ["Ti", 0.0507, 0.1228, 0.5008], ["O", 0.6726, 0.2928, 0.3469], ["O", 0.3387, 0.9263, 0.5116], ["Ti", 0.6337, 0.8106, 0.6487], ["O", 0.8633, 0.463, 0.5564], ["O", 0.4573, 0.7556, 0.6206], ["B", 0.3973, 0.6744, 0.5778], ["Ti", 0.4838, 0.158, 0.3668], ["O", 0.8109, 0.6702, 0.5529], ["O", 0.322, 0.0959, 0.8461], ["Ti", 0.1438, 0.0094, 0.3808], ["Ti", 0.8926, 0.3075, 0.7928], ["O", 0.9708, 0.4458, 0.2864], ["Ti", 0.6441, 0.7467, 0.2953], ["O", 0.217, 0.6385, 0.445], ["O", 0.0432, 0.2059, 0.6669], ["B", 0.4317, 0.8834, 0.5207], ["O", 0.3002, 0.0921, 0.344], ["O", 0.5344, 0.0844, 0.7333], ["Ti", 0.7376, 0.0654, 0.4815], ["O", 0.9569, 0.3926, 0.4103], ["O", 0.9681, 0.6191, 0.4636], ["O", 0.4829, 0.1234, 0.4342], ["Ti", 0.3291, 0.3431, 0.4289], ["O", 0.9892, 0.0477, 0.8], ["O", 0.4005, 0.9167, 0.2365], ["Ti", 0.5881, 0.9253, 0.3614], ["Ti", 0.7144, 0.3222, 0.5966], ["O", 0.3258, 0.8485, 0.8217], ["O", 0.2155, 0.2224, 0.7543], ["O", 0.5891, 0.6858, 0.2298], ["B", 0.9163, 0.8816, 0.6559], ["O", 0.2196, 0.3357, 0.4937], ["O", 0.7644, 0.2375, 0.4916], ["O", 0.0997, 0.7658, 0.5563], ["O", 0.3763, 0.2474, 0.6098], ["O", 0.9794, 0.92, 0.5094], ["O", 0.6521, 0.7884, 0.3713], ["O", 0.695, 0.9588, 0.2982], ["O", 0.0298, 0.819, 0.3528], ["O", 0.2365, 0.7401, 0.3655], ["O", 0.6185, 0.6903, 0.6963], ["O", 0.2252, 0.0956, 0.5258], ["O", 0.3696, 0.4106, 0.6793], ["O", 0.1459, 0.881, 0.4361], ["Ti", 0.1091, 0.2469, 0.8147], ["N", 0.0524, 0.808, 0.7698], ["N", 0.9606, 0.1332, 0.2308], ["Ti", 0.8898, 0.0486, 0.2951], ["O", 0.8559, 0.0541, 0.5366], ["Ti", 0.9282, 0.1361, 0.61], ["O", 0.8448, 0.8481, 0.2863], ["Ti", 0.166, 0.9091, 0.507], ["Ti", 0.7062, 0.1671, 0.6977], ["Ti", 0.3358, 0.8017, 0.2929], ["H", 0.0056, 0.2393, 0.2267], ["H", 0.504, 0.6578, 0.2105], ["H", 0.4933, 0.9984, 0.2362], ["H", 0.9503, 0.0858, 0.196], ["H", 0.3381, 0.0152, 0.8427], ["H", 0.3816, 0.1478, 0.8754], ["H", 0.8421, 0.6355, 0.8312], ["H", 0.3922, 0.8255, 0.8364]]}, "definitions": "The barrier for holes is the channel's valence edge less the insulator's, and that for electrons is the insulator's conduction edge less the channel's. By our own rule, the glass's valence edge passes over one filled level for every 20 anions, which in oxides usually puts it 0.2 to 0.7 eV under the highest, and with nitrogen can put it further. Its conduction edge passes over up to as many empty levels that are spread over fewer than ten atoms.", "run_times": ["r²SCAN and HSE06 on the channel in our DFT code, 2 runs (3 to 12 atoms): 22 to 28 s each on 16 vCPUs (AMD EPYC, Intel Xeon).", "melt, quench and vibrations of the glass with PET-MAD, 6 runs (112 atoms): 1,031 to 2,638 s each on 4 vCPUs (AMD EPYC, Intel Xeon).", "r²SCAN relaxation of the glass in our DFT code, 6 runs (112 atoms): 287 to 1,018 s each on 16 vCPUs (AMD EPYC, Intel Xeon).", "levels of the glass in our DFT code, once with HSE06 and twice with dielectric-dependent PBE0, 6 runs (112 atoms): 287 to 1,979 s each on 16 vCPUs (AMD EPYC, Intel Xeon).", "melt and quench of the film with PET-MAD, 16 runs (138 atoms): 1,077 to 2,976 s each on 4 vCPUs (AMD EPYC, Intel Xeon).", "relaxation of the sheet on the film with PET-MAD and D3, 16 runs (174 atoms): 330 to 951 s each on 4 vCPUs (AMD EPYC, Intel Xeon).", "r²SCAN+rVV10 relaxation of the stack in our DFT code, 16 runs (174 atoms): 72 to 234 s each on 16 vCPUs (AMD EPYC, Intel Xeon)."]}